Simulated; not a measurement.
{"formula": "KIO2F2", "space_group": "Pca2_1", "property": "piezoelectric response", "method": {"name": "r²SCAN, from the Berry phases and stresses of strained cells, the Born charges and the vibrations at Γ, at 0 K", "program": "dft", "known_error": "In our tests of r²SCAN on three crystals like wurtzite, d₃₃ was 2 to 20% from the measured one, and a soft crystal's coefficients, or those whose electrons' and atoms' parts largely cancel, can be much further off."}, "notes": ["The coefficients are the independent ones of one domain, in Voigt's notation, with x along a and y in the plane of a and b. e is for a held strain, and d for a free crystal. Both change sign in the inverted crystal.", "The values leave out spin–orbit coupling.", "The remaining notes are on the crystal's structure and ground state.", "The gap of a halide in r²SCAN is typically 25 to 35% too narrow, by our tests.", "With spin–orbit coupling a gap in r²SCAN is usually too narrow, so it needn't be nearer the real one than the gap without."], "structure": {"cell": {"a": 8.296, "b": 6.076, "c": 8.319}, "sites": [["K", "4a", 0.2108, 0.0374, 0], ["I", "4a", -0.003, 0.4319, 0.2838], ["O", "4a", 0.0433, 0.6527, 0.9853], ["O", "4a", 0.2002, 0.3386, 0.2606], ["F", "4a", 0.0692, 0.7278, 0.3635], ["F", "4a", 0.0794, 0.8706, 0.7069]], "relaxed_in": "r²SCAN", "starting_structure": "a calculated one from the Materials Project"}, "values": {"largest_longitudinal_e_C_per_m2": 0.56, "largest_longitudinal_d_pC_per_N": 24.9, "largest_shear_d_pC_per_N": 28.9, "size_of_hydrostatic_d_pC_per_N": 12.7, "largest_longitudinal_g_mV_m_per_N": 415, "largest_thickness_coupling_k2_percent": 14.7, "largest_shear_thickness_coupling_k2_percent": 5.8, "largest_clamped_film_e31f_C_per_m2": 0.21, "largest_harvesting_figure_GPa": 0.77, "e_C_per_m2": {"e15": 0.13, "e24": 0.14, "e31": 0.01, "e32": 0.18, "e33": 0.56}, "d_pC_per_N": {"d15": 20.4, "d24": 10.7, "d31": 2.7, "d32": -14.9, "d33": 24.9}, "elastic_constants_GPa": {"C11": 38.8, "C12": 19.1, "C13": 7.5, "C22": 34.2, "C23": 25.4, "C33": 36.7, "C44": 13.3, "C55": 6.2, "C66": 8.1}}, "ground_state": {"method": "r²SCAN", "program": "dft", "energy_above_hull_meV_per_atom": 0, "magnetic_order": "none"}, "notes_on_the_results": {"notes": ["The longitudinal e is largest in size along c, at +0.56 C/m². Of that, −0.07 comes from the electrons with the atoms held, and +0.63 from the atoms' shifts, to which the vibration at 808 cm⁻¹ (91% O, by kinetic energy) gives +0.35.", "A plate's most nearly longitudinal thickness vibration has a coupling k² of up to 14.7%, with the plate's normal along c. Along it, the static permittivity with the cell held is 5.5, and the stiffness against stretching is 37 GPa. A shear thickness vibration's k² is up to 5.8%, with the normal along (x, y, z) = (0.84, 0.00, 0.54). Its motion is along (x, y, z) = (−0.39, 0.00, 0.92), with an e of 0.21 C/m² in size and a stiffness at zero field of 12.9 GPa. The static permittivity along that normal is 6.3.", "In a film that its substrate holds in the plane, the transverse coefficient e₃₁,f, which is the charge on its faces for a stretch in the plane, is up to 0.21 C/m² in size, with the film's normal along c. With that normal, e₃₁,f is −0.21 C/m² for a stretch along (x, y, z) = (0.00, 1.00, 0.00), against −0.11 for one across that. Of the −0.21, +0.19 comes from the electrons with the atoms held, and −0.40 from the atoms' shifts. The harvesting figure e₃₁,f²/ε is up to 0.77 GPa, with the normal along c, where the film's relative permittivity is 6.5.", "In size, the largest longitudinal d is 24.9 pC/N, along c. The largest voltage coefficient g of a plate with electrodes on its faces, which is d over the free crystal's permittivity, both along its normal, is 415 mV m/N, along c. The largest shear coefficient of any cut is 28.9 pC/N in size, with the field along (x, y, z) = (0.00, 0.63, 0.78), and the shear in a plane that contains the field. The hydrostatic coefficient, which is the polarisation that an equal pressure on all sides gives, is 12.7 pC/N in size. The least principal strain coefficient for a field along the polar axis is too unsure to count as a result, since a small error in the forces would change it by more than a quarter. The smaller entries of d are as uncertain, though the largest is firm.", "Those oversensitive figures came out as follows: the least principal strain coefficient −14.9 pC/N."]}, "run_times": {"this_property": ["r²SCAN DFPT Γ-point phonons, permittivity and Born charges with their ground state (24 atoms, 24 k-points, further k-points of its own for the field's response): 66 s on 16 vCPUs (AMD EPYC).", "r²SCAN single point with Berry-phase polarisation, 7 runs (24 atoms, 36 k-points): 20 to 26 s each on 4 vCPUs (AMD EPYC), summing to 2.8 min.", "Together these used 29 vCPU-minutes."]}}